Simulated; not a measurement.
{"formula": "LaCr2P2", "space_group": "I4/mmm", "property": "optical response and colour of a metal", "method": {"name": "r²SCAN", "program": "dft", "known_error": "In our tests on 21 metals, its reflectance near 633 nm missed the measured one by 4 percentage points in the median, but by 19 to 28 in copper, TiN and AuAl₂, and in an earlier test by 38 in VN."}, "notes": ["The spectrum is that of independent particles, without local fields or spin–orbit coupling. The free electrons' damping isn't calculated, but taken as 0.1 eV. The transitions between bands are smeared by 0.1 eV, and their lifetimes, which would smooth peaks and dips, are left out.", "A reflectance is a flat surface's at normal incidence, and the colour is that of its mirror reflection in daylight. They and ε are means over polarisations. The film is free-standing and has that mean ε, and the sunlight is AM1.5G. The sphere is far smaller than the wavelength, and a value for a range is a mean over photon energy.", "These are the figures of the magnetic order that is given, and can change much with that order. The plasma energy and colour can be far off if the moments are false. r²SCAN misplaces the f levels of La, so the transitions from or to them are unreliable.", "The lowest plasmon is taken as the first energy at which ε₁ rises through zero with an ε₂ under 2, or under 5 if that zero is sharp. The strongest peak of energy loss can lie far higher. Over 8 eV ε₁ often grazes zero, so the plasmon can be many eV wide, and another zero could have counted. Its energy hasn't been tested against measurement.", "The remaining notes are on the crystal's structure and ground state.", "r²SCAN puts the magnetic metals Cr, Fe and Co too low in energy beside many of their compounds, so one that has been made can seem unstable, most of all where that element is among its competing phases.", "r²SCAN can give a metal moments that are too large, or that the real one lacks, and can choose the wrong order.", "r²SCAN's large moments on Cr made several metals' volumes over 5% too large in our tests."], "structure": {"cell": {"a": 3.928, "c": 11.724}, "sites": [["La", "2a", 0, 0, 0], ["Cr", "4d", 0, 0.5, 0.25], ["P", "4e", 0, 0, 0.3673]], "relaxed_in": "r²SCAN", "starting_structure": "a calculated one from the Alexandria database"}, "values": {"unscreened_plasma_energy_of_free_electrons_eV": 2.66, "least_unscreened_plasma_energy_over_polarisations_eV": 1.49, "polarisation_of_plasmon_and_onset": "across c", "lowest_plasmon_eV": 16.31, "interband_onset_eV": null, "reflectance_percent": {"450 nm": 40, "550 nm": 47, "633 nm": 46, "650 nm": 46}, "permittivity_at_633_nm": {"ε1": 5.4, "ε2": 17}, "interband_ε2": {"0.5 eV": 22, "0.75 eV": 21, "1 eV": 22, "1.25 eV": 17, "1.5 eV": 16, "2 eV": 17, "3 eV": 11, "5 eV": 8.9}, "colour_CIELAB": {"L*": 74, "a*": -3, "b*": 7, "C*": 8}, "sunlight_absorbed_by_an_opaque_piece_percent": 52, "daylight_through_a_10_nm_film_percent": 28, "width_of_hyperbolic_range_eV": 0.0, "absorption_of_a_small_sphere_in_water_um2_per_um3": {"400 to 700 nm": 16, "700 to 1350 nm": 6.3}, "mean_interband_ε2_from_800_to_2500_nm": 19}, "ground_state": {"method": "r²SCAN", "program": "dft", "energy_above_hull_meV_per_atom": 20, "magnetic_order": "antiferromagnetic"}, "notes_on_the_results": {"notes": ["The free electrons' plasma energy is 2.66 eV (3.1 across c and 1.5 along c). The plasmon is given for light polarised across c, where the crystal conducts best. That polarisation's ε₁ first rises through zero at 0.87 eV, but with an ε₂ of 21 that is too damped to count as a plasmon. The lowest zero that is sharp, or has little loss, is the plasmon at 16.31 eV.", "Up to 8 eV, the mean ε₂ of the transitions between bands has a local peak of 9.0 at 5.2 eV. For light polarised across c, the ε₂ of the transitions between bands is already over 1 at 0.3 eV, the lowest energy that is looked at, so no onset is given. A clear window, in which it stays under 1 just above the plasmon, is looked for only where the plasmon lies under 5 eV.", "At 633 nm, depending on the polarisation, it reflects 44% across c and 51% along c, a contrast of 7 points.", "The absorption of a small sphere of it in water has no strong, clear peak between 0.5 and 5 eV, but rises to 43 μm² per μm³ by 5 eV. The sphere's plasmon needs ε₁ near −3.5 and a small ε₂.", "From 3.29 eV to 4.20 eV, ε₁ is negative for one polarisation and positive for another, and that is the widest of several such stretches. But to count as hyperbolic it has to be larger in size than ε₂ in both, and no such range is 0.05 eV wide. Within that stretch it comes nearest at 4.00 eV, where ε is 3.0 + 7.4i across c and −1.6 + 8.7i along c."]}, "run_times": {"this_property": ["r²SCAN single point with independent-particle optics (10 atoms, 784 k-points, 196-point k-mesh for the optics, 148 bands, k·p interpolation between the k-points, spin-polarised): 55 s on 16 vCPUs (AMD EPYC)."]}}